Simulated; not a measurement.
{"formula": "La8Co4In", "space_group": "C2/m", "property": "magnetic moments under pressure", "method": {"name": "r²SCAN, from cells of slightly less and more volume with the shape and atoms relaxed, at 0 K", "program": "dft", "known_error": "In our tests of r²SCAN on three strongly magnetic metals, the net moment's fall with pressure was within 12% of the measured one in two of them, but three times too small in YFe₂, and in 29 crystals whose d ln m/d ln V was 1 or more, another meta-GGA found no magnetic order in half, and typically differed by a factor of two in the rest."}, "notes": ["The remaining notes are on the crystal's structure and ground state.", "r²SCAN puts the magnetic metals Cr, Fe and Co too low in energy beside many of their compounds, so one that has been made can seem unstable, most of all where that element is among its competing phases.", "r²SCAN can give a metal moments that are too large, or that the real one lacks, and can choose the wrong order."], "caution": "The crystal's structure or ground state is in some doubt; see the notes after the results.", "structure": {"cell": {"a": 16.939, "b": 4.512, "c": 12.201, "beta": 129.18}, "sites": [["La", "4i", 0.0506, 0, 0.6961], ["La", "4i", 0.3201, 0, 0.9577], ["La", "4i", 0.3064, 0, 0.38], ["La", "4i", 0.4006, 0, 0.7241], ["Co", "4i", 0.1763, 0, 0.4721], ["Co", "4i", 0.3683, 0, 0.1958], ["In", "2a", 0, 0, 0]], "relaxed_in": "r²SCAN", "starting_structure": "a calculated one from the Alexandria database"}, "values": {"log_moment_slope_with_log_volume": 5.18, "hydrostatic_bulk_modulus_GPa": 38.6}, "ground_state": {"method": "r²SCAN", "program": "dft", "energy_above_hull_meV_per_atom": 110, "magnetic_order": "ferromagnetic", "kind_of_order_is_decided_in_this_method": false}, "notes_on_the_results": {"notes": ["With 2% less and more volume (steps of 0.02 in ln V), and the shape and atoms relaxed, in the same magnetic order, the pressure changes by +0.80 and −0.74 GPa, which is a bulk modulus of 38.6 GPa. Each 1% of volume changes a by 0.46%, b by 0.26% and c by 0.37%, and the angles too.", "The integral of the spin density's size, which is 0.30 μB per atom, changes by −10.67% when squeezed and by +10.07% when stretched, so d ln m/d ln V is 5.18. The net moment changes by −0.026 and +0.017 μB per formula unit.", "The remaining notes are on the crystal's structure and ground state.", "The crystal's relaxation moved far from the starting structure.", "The magnetic order is undecided, since the lowest states are too close to rank with confidence."]}, "run_times": {"this_property": ["r²SCAN relaxation in a fixed cell, 7 runs (13 atoms, 288 k-points, spin-polarised): from 1.9 min to 5.5 min (both of those: 5 steps) on 16 vCPUs, summing to 27 min."]}}